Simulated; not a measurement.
{"formula": "Hf2Pd9Bi", "space_group": "P4/mmm", "property": "electric field gradients and quadrupole couplings", "method": {"name": "r²SCAN", "program": "our DFT code", "known_error": "In our tests on 74 crystals, 83 quadrupole couplings of various elements lay typically 10% from the measured ones, and within 25% four times in five, though small ones can be far off."}, "notes": ["The gradients are for atoms at rest. Vzz is the tensor's principal value of largest size. A coupling is the size of eQVzz/h, for the isotope's tabulated quadrupole moment Q (Stone, IAEA, INDC(NDS)-0833, 2021, and for Bi arXiv:2503.19488). A site's number counts its element's sites in the structure's order. The gradients are calculated with harder PAW data than usual, which can change the gradients at elements other than Bi by about a tenth.", "Spin–orbit coupling is left out, which can move the gradients at and beside Hf and Bi. In our tests it moved some heavy elements' by next to nothing, and Bi's in Bi₂Se₃ by over half."], "caution": "Some of these results are doubtful; see the notes after them.", "values": {"sites": {"Hf": {"Vzz_1e21_V_per_m2": -1.33, "asymmetry": 0.0, "isotope": "177Hf", "quadrupole_coupling_size_MHz": 108, "highest_NQR_line_MHz": 23.2}, "Pd1": {"Vzz_1e21_V_per_m2": -7.65, "asymmetry": 0.0, "isotope": "105Pd", "quadrupole_coupling_size_MHz": 122, "highest_NQR_line_MHz": 36.6}, "Pd2": {"Vzz_1e21_V_per_m2": -9.79, "asymmetry": 0.21, "isotope": "105Pd", "quadrupole_coupling_size_MHz": 156, "highest_NQR_line_MHz": 46.5}, "Pd3": {"Vzz_1e21_V_per_m2": -9.93, "asymmetry": 0.0, "isotope": "105Pd", "quadrupole_coupling_size_MHz": 158, "highest_NQR_line_MHz": 47.5}, "Pd4": {"Vzz_1e21_V_per_m2": -9.96, "asymmetry": 0.28, "isotope": "105Pd", "quadrupole_coupling_size_MHz": 159, "highest_NQR_line_MHz": 47.0}, "Bi": {"Vzz_1e21_V_per_m2": 13.7, "asymmetry": 0.0, "Vzz_axis": "along c", "isotope": "209Bi", "quadrupole_coupling_size_MHz": 140, "highest_NQR_line_MHz": 23.3}}}, "structure": {"cell": {"a": 4.011, "c": 12.143}, "sites": [["Hf", "2g", 0, 0, 0.3368], ["Pd", "1c", 0.5, 0.5, 0], ["Pd", "2e", 0, 0.5, 0.5], ["Pd", "2h", 0.5, 0.5, 0.3382], ["Pd", "4i", 0, 0.5, 0.1787], ["Bi", "1a", 0, 0, 0]], "relaxed_in": "r²SCAN", "starting_structure": "a calculated one from the Alexandria database"}, "ground_state": {"method": "r²SCAN", "program": "our DFT code", "energy_above_hull_meV_per_atom": 5, "magnetic_order": "none"}, "notes_on_the_results": {"notes": ["By Löwdin's projections, Bi's p orbital along the axis of Vzz holds 1.05 electrons, and the two across it 1.07 each on average. These counts move charge from anions to cations, so they compare only between sites with like neighbours, and to about 0.03 electron. In our tests an imbalance of under 0.2 electron followed the gradient poorly.", "The gradient at Pd1, Pd2, Pd3 and Pd4 is what is left of large parts that cancel. In our repeats of gradients over 0.3 × 10²¹ V/m² that passed our other checks, our DFT code's and VASP's sizes differed by over a quarter at 3 of 36 sites of Pd and 12 of 55 of Pt.", "At Hf, Pd1, Pd2, Pd3 and Pd4, a coarser mesh of k-points may change the gradient by up to a quarter, or by 0.04 × 10²¹ V/m² where it is small."]}, "run_times": {"this_property": ["Our DFT code, r²SCAN single point with electric field gradients (12 atoms, 968 k-points, 800 eV cutoff): 46 s on 16 vCPUs (AMD EPYC).", "Our DFT code, r²SCAN single point with electric field gradients (12 atoms, 432 k-points, 800 eV cutoff): 86 s on 4 vCPUs (AMD EPYC).", "Our DFT code, r²SCAN single point (12 atoms, 432 k-points): 37 s on 4 vCPUs (AMD EPYC).", "Together these used 20 vCPU-minutes."]}}